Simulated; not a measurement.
{"formula": "Ba2ZnGa3Ge4", "space_group": "P-4m2", "property": "Bader charges", "method": {"name": "r²SCAN, with Bader's analysis of the density", "program": "our DFT code", "known_error": "In our tests on over 100 crystals, our DFT code's and VASP's mean charges of an element differed by 0.01 e in the median, and by about 0.3 e at most, in perchlorates, where our DFT code's match a calculation with all the electrons."}, "notes": ["Sites are numbered by element in the order of the structure's list, and are given only where an element's atoms differ by 0.05 e or more.", "A Bader charge is not an oxidation state: in a salt it's usually smaller, and in an alloy it also counts how the atoms share the space.", "Our own script averages the atoms' charges, and gives any maximum of the density on a bond between two like atoms of a non-metal or metalloid to those atoms.", "Electrons between the atoms, as in an electride, count as an atom's unless the density has a maximum there."], "structure": {"cell": {"a": 4.747, "c": 10.028}, "sites": [["Ba", "2g", 0, 0.5, 0.2488], ["Zn", "1a", 0, 0, 0], ["Ga", "1b", 0.5, 0.5, 0], ["Ga", "2g", 0, 0.5, 0.6195], ["Ge", "1c", 0.5, 0.5, 0.5], ["Ge", "1d", 0, 0, 0.5], ["Ge", "2g", 0, 0.5, 0.876]], "relaxed_in": "r²SCAN", "starting_structure": "a calculated one from the Alexandria database"}, "values": {"mean_charges_e": {"Ba": 1.27, "Zn": 0.09, "Ga": 0.03, "Ge": -0.68}, "charges_of_unlike_sites_e": {"Ge1": -0.58, "Ge2": -0.58, "Ge3": -0.79}, "mean_basin_volumes_Å3": {"Ba": 25.9, "Zn": 17.8, "Ga": 19.2, "Ge": 24.7}}, "ground_state": {"method": "r²SCAN", "program": "our DFT code", "energy_above_hull_meV_per_atom": 57, "magnetic_order": "none"}, "run_times": {"this_property": ["Our DFT code, r²SCAN single point with Bader charges (10 atoms, 384 k-points): 28 s on 4 vCPUs (AMD EPYC)."]}}